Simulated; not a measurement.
{"formula": "Y3Ir3Si2", "space_group": "Pnma", "property": "plasma frequency and Fermi velocity", "method": {"name": "r²SCAN", "program": "The DFT code and BoltzTraP2 26.3.1", "known_error": "In our tests on 28 metals, its plasma frequencies missed the measured ones by 13% in the median and were mostly too high, most of all in the magnets Fe and FeSn, at 1.7 and 2.6 times the measured."}, "notes": ["BoltzTraP2 interpolated the bands from 1080 irreducible k-points. The sums over the Fermi surface are at 300 K, without spin–orbit coupling. The plasma frequency is Drude's, unscreened. All electrons are taken to have one mean free path λ, which isn't calculated. Correlations that make electrons heavier are left out."], "structure": {"cell": {"a": 7.557, "b": 14.709, "c": 5.537}, "sites": [["Y", "4c", 0.1717, 0.25, 0.0971], ["Y", "8d", 0.0269, 0.1078, 0.6325], ["Ir", "4c", 0.3219, 0.25, 0.5819], ["Ir", "8d", 0.1669, 0.0401, 0.1024], ["Si", "8d", 0.1251, 0.602, 0.8777]], "relaxed_in": "r²SCAN", "starting_structure": "a calculated one from the Alexandria database"}, "values": {"plasma_frequency_eV": 1.71, "rms_fermi_velocity_1e5_m_per_s": 2.18, "resistivity_times_mean_free_path_1e-16_ohm_m2": 39.4, "lowest_plasma_frequency_eV": 1.32, "highest_plasma_frequency_eV": 2.11, "resistivity_times_mean_free_path_along_best_axis_1e-16_ohm_m2": 28.3, "resistivity_times_mean_free_path_along_worst_axis_1e-16_ohm_m2": 58.6}, "ground_state": {"method": "r²SCAN", "program": "dft", "energy_above_hull_meV_per_atom": 0, "magnetic_order": "none"}, "notes_on_the_results": {"notes": ["The plasma frequency is 2.11 eV along b, 1.61 along a and 1.32 along c, with a root mean square of 1.71. On their own k-mesh, these sums have 0.45 states per eV and atom at the Fermi level.", "The resistivity times λ is 28.3 × 10⁻¹⁶ Ω m² along b, 42.0 along a and 58.6 along c, with a harmonic mean of 39.4."]}, "run_times": {"this_property": ["r²SCAN single point with band energies, 10 runs (32 atoms, 80 k-points): from 25 s (bands at 80 k-points) to 3.5 min (bands at 320 k-points) on 16 vCPUs, summing to 18 min.", "BoltzTraP2, band interpolation and Boltzmann transport, 5 runs (32 atoms, 13 bands): from 2 s (36 irreducible k-points) to 8 s (1,080 irreducible k-points) on 4 vCPUs (AMD EPYC), summing to 17 s.", "Together these used 4.8 vCPU-hours."]}}